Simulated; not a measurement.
{"material": "Fm-3m TbAs(100) on P4/mmm NbIr(101)", "family": "joints between two conductors", "design": {"substrate": "NbIr", "film": "TbAs", "fit": 1}, "method": "One abrupt interface between two stoichiometric slabs in vacuum, at 0 K, with the film strained to the substrate. Indices are on the axes of each space group's standard setting. Each crystal was relaxed beforehand in r²SCAN+rVV10 in VASP. The learned potential PET-MAD ranked its faces and endings, and with D3 chose the arrangement, and but for magnetic metals and some other magnets set the film's thinning and inner displacements and each slab's far face, which DFT holds as they are. r²SCAN+rVV10 in our DFT code (PAW, 480 eV, dipole correction) relaxed up to 6 Å on each side of the interface, and the same atoms of each slab alone, for up to three pairs of endings. The values are those of the pair with the highest work of separation less the cost of its two cuts, which is the potential's less what the bare slabs gain in DFT.", "check_against_measurements": {"summary": "The works were compared with published values for 30 pairs. The 6 pairs of solid elements, whose values rest on estimated surface energies, were 0.27 J/m² off (root mean square), but the 24 of a metal on a carbide, nitride or boride, mostly measured as liquid drops and then raised by 28% (the median by which the solid metals' calculated surface energies exceed their liquids' measured surface tensions), were 1.3 J/m² too high on average, and their differences hardly beat predicting none (1.15 against 1.26 J/m²). The work functions of 41 faces, nearly all of elements, were 0.31 eV off, and 0.11 eV too low on average. Works between other compounds, and the distance, are unchecked. About a fifth of the library was added after this comparison: most of its magnets, ordered alloys and semimetals, every crystal of over 24 atoms, and those with Pr, Nd or a noble gas.", "properties": {"work of separation": {"bar": "missed, with an error in a change of 1.18 J/m², against a bar of 0.45 and 1.44 for predicting no change", "least_change_taken_as_resolved": "1.45 J/m²"}, "contact potential": {"bar": "missed, with an error in a change of 0.41 eV, against a bar of 0.30 and 0.82 for predicting no change", "least_change_taken_as_resolved": "0.45 eV"}}}, "known_limit": "Where our DFT code holds a lanthanide's 4f shell in the core, it uses pslibrary's PAW files with an added f projector. That projector was set by agreement with VASP, so a repeat in VASP isn't wholly independent.", "warnings": ["The 4f electrons of Tb are held in the core, as for a trivalent atom, by pslibrary's PAW files with an added f projector that was set by agreement with VASP.", "Nothing tests how far the two crystals would react in time, or whether this interface could be grown. Other faces, endings or oxygen contents can give very different values."], "caution": "Some of these results are doubtful; see the notes after them.", "substrate": {"formula": "NbIr", "space_group": "P4/mmm", "lattice_lengths_A": [2.853, 2.853, 3.857], "face": "(101)", "cells_in_the_ending": 1, "outer_planes_before_relaxing": "NbIr, NbIr at 2.3 Å", "on_the_relaxed_bare_face": "each element's outermost atom lies at a depth of 0.0 Å for Nb and 0.3 Å for Ir", "bare_work_function_eV": 4.31}, "film": {"formula": "TbAs", "space_group": "Fm-3m", "lattice_lengths_A": [5.824, 5.824, 5.824], "face": "(100)", "cells_in_the_ending": 1, "outer_planes_before_relaxing": "TbAs, TbAs at 2.9 Å", "on_the_relaxed_bare_face": "each element's outermost atom lies at a depth of 0.0 Å for As and 0.2 Å for Tb", "note": "The lattice lengths are the unstrained crystal's, and the bare levels the strained film's.", "bare_work_function_eV": 3.97}, "fit": "5 cells of TbAs(100) on 6 of NbIr(101), with [001] along [010], in 82.1 Å² and 112 atoms; the film is strained by −1.1% and −2.0% in the plane and +0.6% along its normal", "values": {"work_of_separation_J_per_m2": 2.27, "shortest_distance_across_A": 2.49, "contact_potential_eV": -0.34}, "standard_errors": {}, "definitions": {"work_of_separation_J_per_m2": "The energy to part the interface into two relaxed slabs, with the film still strained.", "shortest_distance_across_A": "The shortest distance between an atom of the substrate and one of the film.", "contact_potential_eV": "The film's work function less the substrate's, on the bare faces that join."}, "search": ["the learned potential PET-MAD, with D3's dispersion, relaxed 32 placings, and has a work of separation of 2.33 J/m² for this one", "NbIr ends, before relaxing and in one cell of its face, in NbIr, NbIr at 2.3 Å", "TbAs ends, before relaxing and in one cell of its face, in TbAs, TbAs at 2.9 Å", "NbIr's (101) is (111) on the fcc-like axes that are often used for it", "the potential has no spin, and was given Y in place of Tb"], "other_endings": [], "bonding": "shortest distance across 2.49 Å (As–Ir, the film's atom first); contacts within 1.17 times their covalent radii and 0.7 Å of both atoms' shortest: As–Ir 4.9 per nm² at 2.49–2.71 Å, As–Nb 11.0 per nm² at 2.76–3.26 Å, Tb–Ir 4.9 per nm² at 2.80–3.10 Å, Tb–Nb 9.7 per nm² at 3.12–3.49 Å", "structure": {"cell_A": [[-5.706, 0.0, 0.0], [-2.853, -14.392, 0.0], [0.0, 0.0, 36.0]], "symbols": "Nb Ir Nb Ir Nb Ir Nb Ir Nb Ir Nb Ir Nb Ir Nb Ir Nb Ir Nb Ir Nb Ir Nb Ir Nb Ir Nb Ir Nb Ir Nb Ir Nb Ir Nb Ir Nb Ir Nb Ir Nb Ir Nb Ir Nb Ir Nb Ir Nb Ir Nb Ir Nb Ir Nb Ir Nb Ir Nb Ir Nb Ir Nb Ir Nb Ir Nb Ir Nb Ir Nb Ir Tb As Tb As Tb As Tb As Tb As Tb As Tb As Tb As Tb As Tb As Tb As Tb As Tb As Tb As Tb As Tb As Tb As Tb As Tb As Tb As", "substrate_atoms": 72, "positions_from_the_learned_potential_A": [[-5.71, -9.22, 6.56], [-4.27, -6.82, 6.75], [-5.71, -6.78, 9.0], [-4.28, -9.14, 8.78], [-5.71, -5.09, 11.22], [-4.28, -7.49, 11.22], [-5.71, -8.19, 13.52], [-4.28, -5.79, 13.52], [-5.69, -6.48, 15.87], [-4.28, -8.91, 15.89], [-5.7, -9.46, 18.19], [-4.27, -7.03, 18.12], [-5.71, -4.42, 6.56], [-4.27, -2.03, 6.75], [-5.71, -1.98, 9.0], [-4.28, -4.34, 8.78], [-5.71, -0.29, 11.22], [-4.28, -2.69, 11.22], [-5.71, -3.39, 13.52], [-4.28, -0.99, 13.52], [-5.69, -1.7, 15.76], [-4.28, -4.08, 15.88], [-5.71, -4.54, 18.19], [-4.28, -2.11, 18.09], [-2.85, -9.22, 6.56], [-1.42, -6.82, 6.75], [-2.85, -6.78, 9.0], [-7.13, -9.14, 8.78], [-2.85, -5.09, 11.22], [-7.13, -7.49, 11.22], [-2.85, -8.19, 13.52], [-1.43, -5.79, 13.52], [-2.86, -6.48, 15.87], [-7.13, -8.86, 15.9], [-2.85, -9.47, 18.19], [-1.42, -7.0, 18.14], [-2.85, -4.42, 6.56], [-1.42, -2.03, 6.75], [-2.85, -1.98, 9.0], [-1.43, -4.34, 8.78], [-2.85, -0.29, 11.22], [-1.43, -2.69, 11.22], [-2.85, -3.39, 13.52], [-1.43, -0.99, 13.52], [-2.87, -1.7, 15.76], [-1.42, -4.15, 15.89], [-2.84, -4.55, 18.19], [-1.42, -2.18, 17.95], [-5.71, -14.02, 6.56], [-4.27, -11.62, 6.75], [-5.71, -11.58, 9.0], [-4.28, -13.94, 8.78], [-5.71, -9.89, 11.22], [-4.28, -12.29, 11.22], [-5.71, -12.99, 13.52], [-4.28, -10.59, 13.52], [-5.73, -11.26, 15.79], [-4.28, -13.72, 15.81], [-5.65, -14.2, 18.07], [-4.29, -11.78, 17.93], [-2.85, -14.02, 6.56], [-7.13, -11.62, 6.75], [-2.85, -11.58, 9.0], [-7.13, -13.94, 8.78], [-2.85, -9.89, 11.22], [-7.13, -12.29, 11.22], [-2.85, -12.99, 13.52], [-7.13, -10.59, 13.52], [-2.82, -11.26, 15.79], [-7.13, -13.67, 15.81], [-2.92, -14.2, 18.07], [-7.13, -11.98, 18.14], [-1.43, -5.65, 29.29], [-4.28, -5.65, 29.44], [-4.28, -5.65, 26.49], [-1.43, -5.65, 26.46], [-1.43, -5.63, 23.59], [-1.43, -2.77, 23.57], [-4.28, -5.74, 20.85], [-1.43, -5.57, 20.38], [-4.29, -8.52, 29.29], [-7.14, -8.52, 29.44], [-7.14, -8.53, 26.49], [-4.28, -8.52, 26.46], [-4.28, -8.53, 23.58], [-4.28, -5.65, 23.64], [-7.14, -8.38, 20.87], [-4.28, -8.55, 20.41], [-4.29, -14.28, 29.29], [-7.14, -14.28, 29.44], [-7.14, -14.28, 26.49], [-4.28, -14.28, 26.46], [-4.29, -14.27, 23.55], [-4.28, -11.39, 23.57], [-7.14, -14.31, 20.8], [-4.28, -14.26, 20.57], [-7.14, -11.4, 29.29], [-4.28, -11.4, 29.44], [-4.28, -11.4, 26.49], [-7.14, -11.4, 26.46], [-7.14, -11.39, 23.52], [-7.14, -8.51, 23.64], [-4.28, -11.44, 20.69], [-7.14, -11.2, 20.5], [-4.29, -2.77, 29.29], [-1.43, -2.77, 29.44], [-1.43, -2.77, 26.49], [-4.28, -2.77, 26.46], [-4.28, -2.77, 23.52], [-7.14, -14.28, 23.6], [-1.43, -2.7, 20.7], [-4.29, -2.95, 20.48]], "relaxed_positions_A": [[-5.71, -9.22, 6.56], [-4.27, -6.82, 6.75], [-5.71, -6.78, 9.0], [-4.28, -9.14, 8.78], [-5.71, -5.09, 11.22], [-4.28, -7.49, 11.22], [-5.71, -8.19, 13.52], [-4.28, -5.79, 13.52], [-5.7, -6.51, 15.87], [-4.28, -8.93, 15.88], [-5.72, -9.55, 18.18], [-4.28, -7.14, 18.08], [-5.71, -4.42, 6.56], [-4.27, -2.03, 6.75], [-5.71, -1.98, 9.0], [-4.28, -4.34, 8.78], [-5.71, -0.29, 11.22], [-4.28, -2.69, 11.22], [-5.71, -3.39, 13.52], [-4.28, -0.99, 13.52], [-5.69, -1.73, 15.75], [-4.28, -4.1, 15.84], [-5.72, -4.62, 18.14], [-4.28, -2.18, 18.09], [-2.85, -9.22, 6.56], [-1.42, -6.82, 6.75], [-2.85, -6.78, 9.0], [-7.13, -9.14, 8.78], [-2.85, -5.09, 11.22], [-7.13, -7.49, 11.22], [-2.85, -8.19, 13.52], [-1.43, -5.79, 13.52], [-2.87, -6.51, 15.87], [-7.14, -8.88, 15.89], [-2.84, -9.55, 18.18], [-1.43, -7.12, 18.12], [-2.85, -4.42, 6.56], [-1.42, -2.03, 6.75], [-2.85, -1.98, 9.0], [-1.43, -4.34, 8.78], [-2.85, -0.29, 11.22], [-1.43, -2.69, 11.22], [-2.85, -3.39, 13.52], [-1.43, -0.99, 13.52], [-2.87, -1.73, 15.75], [-1.43, -4.15, 15.85], [-2.85, -4.62, 18.14], [-1.43, -2.28, 17.93], [-5.71, -14.02, 6.56], [-4.27, -11.62, 6.75], [-5.71, -11.58, 9.0], [-4.28, -13.94, 8.78], [-5.71, -9.89, 11.22], [-4.28, -12.29, 11.22], [-5.71, -12.99, 13.52], [-4.28, -10.59, 13.52], [-5.73, -11.3, 15.79], [-4.28, -13.74, 15.81], [-5.66, -14.27, 18.09], [-4.29, -11.86, 17.92], [-2.85, -14.02, 6.56], [-7.13, -11.62, 6.75], [-2.85, -11.58, 9.0], [-7.13, -13.94, 8.78], [-2.85, -9.89, 11.22], [-7.13, -12.29, 11.22], [-2.85, -12.99, 13.52], [-7.13, -10.59, 13.52], [-2.83, -11.3, 15.79], [-7.13, -13.7, 15.8], [-2.91, -14.27, 18.09], [-7.14, -12.05, 18.1], [-1.43, -5.66, 29.31], [-4.28, -5.66, 29.46], [-4.28, -5.66, 26.51], [-1.43, -5.66, 26.48], [-1.43, -5.65, 23.64], [-1.43, -2.79, 23.57], [-4.28, -5.74, 20.85], [-1.43, -5.64, 20.28], [-4.29, -8.54, 29.31], [-7.14, -8.54, 29.46], [-7.14, -8.54, 26.51], [-4.28, -8.54, 26.48], [-4.28, -8.55, 23.61], [-4.28, -5.67, 23.63], [-7.14, -8.43, 20.87], [-4.29, -8.56, 20.39], [-4.29, -14.29, 29.31], [-7.14, -14.29, 29.46], [-7.14, -14.29, 26.51], [-4.28, -14.29, 26.48], [-4.28, -14.3, 23.58], [-4.28, -11.4, 23.58], [-7.14, -14.34, 20.83], [-4.29, -14.29, 20.55], [-7.14, -11.41, 29.31], [-4.28, -11.41, 29.46], [-4.28, -11.42, 26.51], [-7.14, -11.42, 26.48], [-7.14, -11.41, 23.57], [-7.14, -8.53, 23.65], [-4.28, -11.47, 20.7], [-7.14, -11.22, 20.44], [-4.29, -2.78, 29.31], [-1.43, -2.78, 29.46], [-1.43, -2.78, 26.51], [-4.28, -2.78, 26.48], [-4.28, -2.79, 23.56], [-7.14, -14.29, 23.62], [-1.43, -2.73, 20.69], [-4.29, -2.94, 20.53]], "largest_force_eV_per_A": 0.068}, "notes_on_the_results": {"warnings": ["TbAs has few states at its Fermi level, which its faces, strain or doping can therefore move, and it's calculated without spin–orbit coupling."]}, "run_times": ["structure search with the learned potential PET-MAD and D3 (112 atoms): 228 s on 16 vCPUs (AMD EPYC).", "r²SCAN+rVV10 relaxation of a slab in our DFT code, 3 runs (40 to 112 atoms): 41 to 675 s each on 16 vCPUs (Intel Xeon).", "r²SCAN+rVV10 single point of a slab in our DFT code, 2 runs (72 to 112 atoms): 125 to 346 s each on 60 vCPUs (AMD EPYC, Intel Xeon).", "r²SCAN+rVV10 single point of a slab in our DFT code (40 atoms): 195 s on 16 vCPUs (Intel Xeon)."]}